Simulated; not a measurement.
{"formula": "Sr3AlP3", "space_group": "Cmce", "property": "relaxed structure and formation energy", "method": {"name": "r²SCAN+rVV10", "program": "dft", "known_error": "On compounds with a large volume per atom in our tests, it missed measured formation enthalpies by 0.06 eV per atom and volumes by 1.7% on average. Its competing phases and elements may have used any of our builds. Put on one zero, their energies agreed within 0.13 meV per atom in nine of ten, but about one magnetic run in fifty ended in another state."}, "notes": ["A learned potential took the relaxation's first steps, and DFT finished it. No distortion of lower symmetry was looked for, except any that an order of spins or orbitals brings, so the crystal may be unstable against one.", "The hull is built from a list of measured and predicted phases of these elements, in the same method. Most of those were relaxed by a learned potential and then loosely by DFT, which in a few left the potential's cell as it was.", "A label such as Sr1 counts that element's sites, in the structure's order.", "The formation energy is relative to fcc Sr (ferromagnetic in r²SCAN+rVV10, unlike the real metal; the moments lower that metal by about 8 meV per Sr atom), fcc Al and black P (measured enthalpies usually start from red P or else from white P, which lies higher).", "The gap in r²SCAN+rVV10 is typically 20 to 30% too narrow, by our tests."], "caution": "Some of these results are doubtful; see the notes after them.", "values": {"formation_energy_eV_per_atom": -1.263, "energy_above_hull_meV_per_atom": 0, "cohesive_energy_eV_per_atom": 4.15, "band_gap_eV": 1.4, "gap_is_direct": true, "least_direct_gap_eV": 1.4, "density_g_per_cm3": 3.43, "volume_Å3_per_atom": 26.5, "magnetic_order": "none", "dimensions_of_bonding": 3, "is_polar": false, "nearest_neighbours_Å": {"Al–P": 2.39, "Sr–P": 3.04}, "neighbours": {"Sr1": "6 P at 3.04 to 3.53 Å and 2 Al at 3.25 Å [SrP₆ octahedron, uneven bonds, angles 65 to 107°]", "Sr2": "6 P at 3.09 to 3.40 Å and 1 Al at 3.13 Å [SrP₆ octahedron, uneven bonds, angles 72 to 100°]", "Al": "4 P (2 at 2.39 and 2 at 2.40 Å) [AlP₄ tetrahedron, angles 98 to 113°]", "P1": "2 Al at 2.40 Å (82° apart) and 6 Sr at 3.04 to 3.53 Å", "P2": "1 Al at 2.39 Å and 6 Sr at 3.08 to 3.34 Å"}, "shortest_distances_of_other_pairs_Å": {"Al–Al": 3.14, "Sr–Sr": 3.99}, "lowest_mixture_of_other_formulas": [{"formula": "Sr3Al2P4", "space_group": "C2/c", "share_of_atoms": 0.643, "formation_energy_eV_per_atom": -1.194, "structure_is_from": "the Materials Project"}, {"formula": "Sr3P2", "space_group": "I-42d", "share_of_atoms": 0.357, "formation_energy_eV_per_atom": -1.271, "structure_is_from": "the Materials Project"}], "energy_above_that_mixture_meV_per_atom": -42}, "structure": {"cell": {"a": 18.642, "b": 6.435, "c": 12.372}, "sites": [["Sr", "8f", 0, 0.1688, 0.1529], ["Sr", "16g", 0.1772, 0.1848, 0.8684], ["Al", "8d", 0.4159, 0, 0], ["P", "8f", 0, 0.2075, 0.4003], ["P", "16g", 0.1576, 0.2004, 0.6189]], "relaxed_in": "r²SCAN+rVV10", "before_relaxation": {"source": "a calculated one from the Alexandria database", "space_group": "Cmce", "cell": {"a": 18.773, "b": 6.473, "c": 12.435}, "sites": [["Sr", "8f", 0, 0.1688, 0.1522], ["Sr", "16g", 0.1774, 0.1854, 0.8686], ["Al", "8d", 0.4159, 0, 0], ["P", "8f", 0, 0.2066, 0.3999], ["P", "16g", 0.1577, 0.2012, 0.619]]}}, "notes_on_the_results": {"notes": ["Through its 6 P, Sr1 shares faces with 2 Al, edges with 12 Sr, and corners with 6 Sr (Sr–P–Sr 157 to 170°) and 4 Al. Through its 6 P, Sr2 shares a face with 1 Al, edges with 12 Sr, and corners with 6 Sr (Sr–P–Sr 153 to 166°) and 4 Al. Through its 4 P, Al shares faces with 4 Sr, an edge with 1 Al, and corners with 12 Sr.", "Learned potentials relaxed some other structures of this formula and put them higher, and DFT didn't calculate them, so one may still be lower. The nearest is in space group Pnma, and is estimated to lie about 20 meV per atom higher.", "The relaxed crystal is itself among the listed phases, one built by analogy with a form of Sr₃GaP₃.", "No moments survive from a start with parallel spins.", "The band gap is direct, at Γ."]}, "run_times": {"relaxation_and_ground_state": ["The learned potential PET-MAD, first guess at the structure, which DFT may not use (28 atoms): 9 s on 4 vCPUs (AMD EPYC).", "r²SCAN+rVV10 single point, 2 runs (28 atoms): 11 s (48 k-points) and 16 s (12 k-points, spin-polarised) on 16 vCPUs (AMD EPYC).", "r²SCAN+rVV10 relaxation (28 atoms, 12 k-points, 5 steps): 15 s on 16 vCPUs (AMD EPYC).", "r²SCAN+rVV10 single point with band energies, 2 runs (28 atoms, 12 k-points): 9 s (bands at 4 k-points) and 13 s (bands at 31 k-points) on 16 vCPUs (AMD EPYC).", "Together these used 18 vCPU-minutes."]}}